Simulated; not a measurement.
{"formula": "Cu3SbSe3", "space_group": "Pnma", "property": "the band gap in the modified Becke–Johnson potential, a semilocal stand-in for a hybrid", "method": {"name": "the mBJ potential, starting from the crystal as relaxed in r²SCAN", "program": "VASP 6.6.1", "run_in": "mBJ", "in_general": "Tran and Blaha's potential (2009) is made for gaps. It is self-consistent on the ground state's structure and magnetic order, without spin–orbit coupling. In our tests against measured gaps, it erred by 0.2 eV without bias for 29 common s–p semiconductors, where r²SCAN was 0.55 too low. mBJ averaged 0.7 too low for wide-gap insulators, 0.4 for empty d shells and 1.3 for copper(I). Open d shells can be far off. VASP gives the potential and its levels, and our own scripts find the band edges.", "caveats": ["The authors of mBJ fitted its two parameters to the measured band gaps of 23 solids, and this crystal may have been among them."]}, "values": {"band_gap_in_mBJ_in_eV": 0.74, "excess_of_the_least_direct_gap_over_the_band_gap_in_mBJ_in_eV": 0.18}, "structure": {"cell": {"a": 8.017, "b": 10.604, "c": 6.829}, "sites": [["Cu", "4c", 0.209, 0.25, 0.0532], ["Cu", "8d", 0.1034, 0.0508, 0.2269], ["Sb", "4c", 0.2472, 0.25, 0.6165], ["Se", "4c", 0.0089, 0.25, 0.3555], ["Se", "8d", 0.1576, 0.0598, 0.8449]], "relaxed_in": "r²SCAN", "starting_structure": "a measured one from the Crystallography Open Database"}, "notes_on_the_results": {"notes": ["Band gap in mBJ, by VASP, on the structure that r²SCAN gave: 0.74 eV, indirect, from Γ to a point near k = (0, 0.23, 0.26). At their nearest, the two edges' k-points lie 0.28 Å⁻¹ apart. The least direct gap is 0.92 eV, at a point near k = (0.13, 0, 0). Here k is in the reciprocal axes of the conventional cell.", "The potential's strength c, which follows from the cell's mean of |∇ρ|/ρ, is 1.24. Becke and Johnson's own potential has c = 1.", "Band gap in r²SCAN itself, by our DFT code in the ground state: 0.73 eV, indirect, from Γ to the zone-boundary point k = (0, 0.5, 0.5)."]}, "run_times": {"this_calculation": ["VASP, mBJ ground state and band-edge search (28 atoms, 36 k-points): 66 min on 16 vCPUs (AMD EPYC)."]}}